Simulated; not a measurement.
{"formula": "C6H16Cl2N2", "space_group": "P2_1/c", "property": "refractive index and optical absorption", "method": {"name": "r²SCAN+rVV10 by independent particles, moved to HSE06's gap, without excitons, local fields, phonons or spin–orbit coupling", "program": "dft", "known_error": "In our tests on three crystals of molecules or rare-gas atoms the refractive index was 6 to 9% too high, partly because their relaxed cells are denser than the measured ones."}, "notes": ["The onsets rest on HSE06's gap, which is too narrow in such crystals, and leave out excitons, which lower a real edge and so take back much of that error, or reverse it. In our two tests, that gap lay 0.3 and 0.4 eV above the measured edge of absorption.", "Coordinates of k are in the reciprocal axes of the conventional cell.", "The remaining notes are on the crystal's structure and ground state.", "In a crystal of molecules, the gap in r²SCAN+rVV10 was typically 35 to 45% narrower than by G₀W₀ in our tests."], "structure": {"cell": {"a": 5.194, "b": 14.756, "c": 7.364, "beta": 123.01}, "sites": [["C", "4e", 0.1667, 0.0847, 0.0888], ["C", "4e", 0.1821, 0.5824, 0.5362], ["C", "4e", 0.3059, 0.5052, 0.7004], ["H", "4e", 0.2021, 0.2213, 0.1816], ["H", "4e", 0.2069, 0.1493, 0.3573], ["H", "4e", 0.2372, 0.1019, -0.0226], ["H", "4e", 0.2507, 0.5728, 0.4205], ["H", "4e", 0.2448, 0.5179, 0.8192], ["H", "4e", 0.2782, 0.6468, 0.6191], ["H", "4e", 0.5227, 0.1596, 0.3473], ["H", "4e", 0.4436, 0.0031, 0.7121], ["N", "4e", 0.284, 0.1583, 0.2543], ["Cl", "4e", 0.0095, 0.1517, 0.5438]], "relaxed_in": "r²SCAN+rVV10", "starting_structure": "a measured one from the Crystallography Open Database"}, "values": {"refractive_index_at_long_wavelengths": 1.6, "electronic_permittivity": 2.56, "refractive_index_at_589_nm": 1.62, "refractive_index_at_589_nm_by_polarisation": {"along b": 1.61, "nearly perpendicular to the ab plane": 1.61, "at 5° from a": 1.62}, "birefringence_at_long_wavelengths": 0.011, "birefringence_at_589_nm": 0.012, "abbe_number": 60, "onset_of_direct_absorption_at_1_per_μm_eV": 7.26, "onset_above_band_gap_eV": 0.24, "onset_of_direct_absorption_at_10_per_μm_eV": 7.45, "direct_absorption_at_589_nm_per_μm": 0, "efficiency_of_an_ideal_solar_cell_0.5_μm_thick_by_direct_absorption_percent": 0.0}, "ground_state": {"method": "r²SCAN+rVV10", "program": "dft", "energy_above_hull_meV_per_atom": 62, "magnetic_order": "none"}, "notes_on_the_results": {"notes": ["Every transition is moved up by 1.01 eV, which makes the least direct gap 7.22 eV, as in HSE06. The band gap in HSE06 is 7.02 eV, and without phonons nothing is absorbed between the two.", "The transition across r²SCAN+rVV10's least direct gap, at a point near k = (0, 0.17, 0), is weak: its Kane energy 2|p|²/m is 0.17 eV, as a mean over polarisations. The first transition at that point whose mean Kane energy is 1 eV or more lies 0.28 eV higher.", "Some polarisation reaches 1 per μm at 7.22 eV, and at 7.34 eV all of them do, a spread of 0.12 eV. The first polarisation lies at 50° from a and the last at 21° from c, 86° apart.", "Up to 14 eV, the mean ε₂, smoothed by 0.1 eV, has peaks of 1.4 at 7.7 eV and 3.9 at 12.2 eV."]}, "run_times": {"this_property": ["HSE06 single point with band energies (52 atoms, 12 k-points, bands at 9 k-points): 30 s on 16 vCPUs (AMD EPYC).", "r²SCAN+rVV10 single point with independent-particle optics (52 atoms, 48 k-points, 24-point k-mesh for the optics, 191 bands, k·p interpolation between the k-points): 46 s on 16 vCPUs (AMD EPYC).", "r²SCAN+rVV10 single point with independent-particle optics (52 atoms, 48 k-points, 1 k-point for the optics, 88 empty bands): 20 s on 16 vCPUs (AMD EPYC).", "Together these used 26 vCPU-minutes."]}}